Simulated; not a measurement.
{"formula": "La4ZrP5", "space_group": "I4", "property": "optical response and colour of a metal", "method": {"name": "r²SCAN+rVV10", "program": "dft", "known_error": "In our tests on 21 metals, its reflectance near 633 nm missed the measured one by 4 percentage points in the median, but by 19 to 28 in copper, TiN and AuAl₂, and in an earlier test by 38 in VN."}, "notes": ["The spectrum is that of independent particles, without local fields or spin–orbit coupling. The free electrons' damping isn't calculated, but taken as 0.1 eV. The transitions between bands are smeared by 0.1 eV, and their lifetimes, which would smooth peaks and dips, are left out.", "A reflectance is a flat surface's at normal incidence, and the colour is that of its mirror reflection in daylight. They and ε are means over polarisations. The film is free-standing and has that mean ε, and the sunlight is AM1.5G. The sphere is far smaller than the wavelength, and a value for a range is a mean over photon energy.", "r²SCAN+rVV10 misplaces the f levels of La, so the transitions from or to them are unreliable.", "The lowest plasmon is taken as the first energy at which ε₁ rises through zero with an ε₂ under 2, or under 5 if that zero is sharp. The strongest peak of energy loss can lie far higher."], "values": {"unscreened_plasma_energy_of_free_electrons_eV": 2.84, "least_unscreened_plasma_energy_over_polarisations_eV": 2.78, "polarisation_of_plasmon_and_onset": "none, as they are those of the mean ε", "lowest_plasmon_eV": 0.9, "interband_onset_eV": null, "width_of_clear_window_above_plasmon_eV": 0.0, "reflectance_percent": {"450 nm": 37, "550 nm": 36, "633 nm": 37, "650 nm": 37}, "permittivity_at_633_nm": {"ε1": 9.1, "ε2": 9.9}, "interband_ε2": {"0.5 eV": 8.0, "0.75 eV": 2.6, "1 eV": 1.0, "1.25 eV": 2.5, "1.5 eV": 7.4, "2 eV": 9.8, "3 eV": 9.3, "5 eV": 7.9}, "colour_CIELAB": {"L*": 67, "a*": 0, "b*": 0, "C*": 0}, "sunlight_absorbed_by_an_opaque_piece_percent": 63, "daylight_through_a_10_nm_film_percent": 39, "width_of_hyperbolic_range_eV": 0.0, "absorption_of_a_small_sphere_in_water_um2_per_um3": {"400 to 700 nm": 12, "700 to 1350 nm": 3.8}, "mean_interband_ε2_from_800_to_2500_nm": 3.3}, "structure": {"cell": {"a": 9.275, "c": 5.919}, "sites": [["La", "8c", 0.0966, 0.2996, 0], ["Zr", "2a", 0, 0, 0.4827], ["P", "2a", 0, 0, 0.0172], ["P", "8c", 0.0937, 0.28, 0.4992]], "relaxed_in": "r²SCAN+rVV10", "starting_structure": "a calculated one from the Alexandria database"}, "ground_state": {"method": "r²SCAN+rVV10", "program": "dft", "energy_above_hull_meV_per_atom": 61, "magnetic_order": "none"}, "notes_on_the_results": {"notes": ["The free electrons' plasma energy is 2.84 eV (2.8 across c and 3.0 along c). With the transitions between bands, the lowest plasmon lies at 0.90 eV, where the mean ε₁ rises through zero and ε₂, with the free electrons' part, is 2.5. With such a loss a zero counts only if its width is under a fifth of its energy, and this one's width is 0.14 eV, which depends on the assumed damping. By axis, the lowest plasmons are: 0.91 eV across c and 0.85 eV along c.", "Up to 8 eV, the mean ε₂ of the transitions between bands has a local peak of 10 at 2.6 eV. It is already over 1 at 0.3 eV, the lowest energy that is looked at, so no onset is given. It is over 1 at the plasmon, so no clear window, in which it would stay under 1, opens there.", "At 633 nm, depending on the polarisation, it reflects 36% across c and 38% along c, a contrast of 2 points.", "Between 0.5 and 5 eV, a small sphere of it in water absorbs with its most prominent peak at 0.82 eV, where its cross-section for each volume is 22 μm² per μm³ and ε is −3.7 + 3.9i for the polarisation that absorbs most. By 5 eV that cross-section has risen further, to 51. The sphere's plasmon needs ε₁ near −3.5 and a small ε₂.", "From 6.49 eV to 6.65 eV, ε₁ is negative for one polarisation and positive for another, and that is the widest of several such stretches. But to count as hyperbolic it has to be larger in size than ε₂ in both, and no such range is 0.05 eV wide. Within that stretch it comes nearest at 6.60 eV, where ε is −0.37 + 8.0i across c and 0.13 + 8.1i along c."]}, "run_times": {"this_property": ["r²SCAN+rVV10 single point with independent-particle optics (10 atoms, 256 k-points, 128-point k-mesh for the optics, 167 bands, k·p interpolation between the k-points): 2.3 min on 4 vCPUs (AMD EPYC)."]}}